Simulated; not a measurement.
{"formula": "Sb2Se3", "space_group": "Pnma", "property": "the optical frequencies, with the atoms that move in each", "method": {"name": "lattice dynamics at Γ, starting from the crystal as relaxed in r²SCAN0", "program": "our DFT code", "run_in": "r²SCAN0", "as_run": ["Our DFT code calculated the vibrations at Γ by perturbation theory in r²SCAN0, for the relaxed crystal. The force constants come from a coarser k-mesh than usual, and are corrected by the change that r²SCAN shows between the two."], "in_general": "The harmonic frequencies at the zone centre of the primitive cell are calculated in the ground state's own method and magnetic order, for a metal or an insulator. They leave out the longitudinal shift, anharmonicity and the rest of the zone, so they can't show that a crystal is stable. Against 15 or more crystals' measurements, r²SCAN's and HSE06's highest frequency was typically 2 or 3% off, more if soft. Our DFT code gives the force constants, or VASP the forces on displaced atoms, from which our own scripts take them. The scripts impose the crystal's symmetry and the acoustic sum rule, and find the modes."}, "notes": ["Our DFT code calculated the vibrations at Γ by perturbation theory in r²SCAN0, for the relaxed crystal. The force constants come from a coarser k-mesh than usual, and are corrected by the change that r²SCAN shows between the two."], "caution": "Some of these results are doubtful; see the notes after them.", "structure": {"cell": {"a": 12.423, "b": 3.96, "c": 11.995}, "sites": [["Sb", "4c", 0.0425, 0.25, 0.1728], ["Sb", "4c", 0.3628, 0.25, 0.9638], ["Se", "4c", 0.0507, 0.25, 0.6217], ["Se", "4c", 0.2028, 0.25, 0.3124], ["Se", "4c", 0.3707, 0.25, 0.5585]], "relaxed_in": "r²SCAN0", "starting_structure": "a measured one from the Crystallography Open Database"}, "values": {"lowest_optical_vibration_at_Γ_in_cm⁻¹": 15, "highest_vibration_at_Γ_without_the_longitudinal_shift_in_cm⁻¹": 253}, "notes_on_the_results": {"notes": ["Optical vibrations at Γ in cm⁻¹, each with the element that has the largest share of its kinetic energy: 15 (71% Sb), 23 (57% Se), 28 (95% Sb), 28 (95% Sb), 29 (53% Sb), 29 (84% Sb), 34 (70% Sb), 37 (63% Sb), 41 (64% Sb), 42 (58% Se), 49 (67% Sb), 50 (68% Sb), 50 (51% Sb), 56 (61% Sb), 63 (55% Sb), 67 (61% Sb), 73 (54% Sb), 77 (74% Se), 77 (68% Se), 85 (65% Se), 85 (62% Sb), 85 (72% Se), 88 (85% Se), 88 (55% Sb), 90 (79% Se), 102 (56% Sb), 104 (52% Sb), 112 (99% Se), 113 (98% Se), 120 (93% Se), 120 (94% Se), 128 (100% Se), 128 (100% Se), 131 (93% Se), 132 (94% Se), 141 (93% Se), 141 (93% Se), 166 (67% Se), 166 (68% Se), 168 (70% Se), 168 (70% Se), 174 (64% Se), 175 (64% Se), 176 (68% Se), 177 (67% Se), 204 (56% Se), 205 (57% Se), 215 (66% Se), 220 (69% Se), 221 (66% Se), 225 (64% Se), 228 (58% Se), 230 (63% Se), 234 (61% Se), 234 (59% Se), 250 (57% Se), 253 (58% Se). In a polar crystal these are the transverse frequencies.", "The lowest frequency is too near zero to tell whether the crystal would distort, since for such a vibration a real one under 20 cm⁻¹ can't be told from an imaginary one.", "Each element's frequency in cm⁻¹, if one of its atoms moved in every primitive cell, all in step, with the other atoms held, as a root mean square over sites and directions: Sb 125 and Se 144. That leaves out the forces between an atom and its own copies, the nearest 4.0 Å away, so an atom that moved alone could be far faster. The root mean square of all the frequencies at Γ, with the three acoustic ones as zero, is 137 cm⁻¹."], "on_the_method": {"caveats": ["The lowest frequency is too near zero to tell whether the crystal would distort, since for such a vibration a real one under 20 cm⁻¹ can't be told from an imaginary one."]}}, "run_times": {"this_calculation": ["Our DFT code, r²SCAN0 DFPT Γ-point phonons with their ground state (20 atoms, 6 k-points): 25 min on 32 vCPUs (AMD EPYC).", "Our DFT code, r²SCAN DFPT Γ-point phonons with their ground state, 2 runs (20 atoms): 6.7 min (6 k-points) and 12 min (40 k-points) on 16 vCPUs (AMD EPYC).", "Together these used 18 vCPU-hours."]}}